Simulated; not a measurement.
{"formula": "Sr12Zn6Al", "space_group": "Im-3", "property": "electric field gradients and quadrupole couplings", "method": {"name": "r²SCAN", "program": "dft", "known_error": "In our tests on 74 crystals, 83 quadrupole couplings of various elements lay typically 10% from the measured ones, and within 25% four times in five, though small ones can be far off."}, "notes": ["The gradients are for atoms at rest. Vzz is the tensor's principal value of largest size. A coupling is the size of eQVzz/h, for the isotope's tabulated quadrupole moment Q (Stone, IAEA, INDC(NDS)-0833, 2021)."], "caution": "Some of these results are doubtful; see the notes after them.", "structure": {"cell": {"a": 11.195}, "sites": [["Sr", "24g", 0, 0.1842, 0.2936], ["Zn", "12e", 0.1129, 0, 0.5], ["Al", "2a", 0, 0, 0]], "relaxed_in": "r²SCAN", "starting_structure": "a guess, made by putting other elements into a known structure and scaling its cell"}, "values": {"sites": {"Sr": {"Vzz_1e21_V_per_m2": 2.93, "asymmetry": 0.31, "isotope": "87Sr", "quadrupole_coupling_size_MHz": 21.6, "highest_NQR_line_MHz": 3.58}, "Zn": {"Vzz_1e21_V_per_m2": 3.63, "asymmetry": 0.7, "Vzz_axis": "along ⟨100⟩", "isotope": "67Zn", "quadrupole_coupling_size_MHz": 10.7, "highest_NQR_line_MHz": 2.98}, "Al": {"Vzz_1e21_V_per_m2": 0.0}}}, "ground_state": {"method": "r²SCAN", "program": "dft", "energy_above_hull_meV_per_atom": 35, "magnetic_order": "none", "kind_of_order_is_decided_in_this_method": false}, "notes_on_the_results": {"notes": ["At Sr, a coarser mesh of k-points may change the gradient by up to a quarter, or by 0.04 × 10²¹ V/m² where it is small.", "The remaining notes are on the crystal's structure and ground state.", "No moments are counted, by the atomic spheres and the net moment, but the run that gives the ground state's energy is spin-polarised, which the real crystal may not be. Its spin density's absolute value adds up to 0.22 μB per atom. Other results here may be for a state without spin. A rougher run with a net moment of 2 μB held in the primitive cell lay 9.3 meV per atom lower, so a state with moments probably lies lower."]}, "run_times": {"this_property": ["r²SCAN single point with electric field gradients (19 atoms, 256 k-points): 12 s on 16 vCPUs (AMD EPYC).", "r²SCAN single point with electric field gradients (19 atoms, 5×5×5 k-mesh): 36 s on 4 vCPUs (Intel Xeon).", "Together these used 5.6 vCPU-minutes."]}}